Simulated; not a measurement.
{"what": "The passage of one NO molecule from the gas through graphene with a six-atom hole (one ring) whose 6 rim atoms each carry one H.", "series": ["Gases through graphene with a six-atom hole (one ring) whose 6 rim atoms each carry one H (the gas changes)", "NO through openings in graphene (the opening changes)", "NO through sheets with a six-atom hole (one ring) whose 6 rim atoms each carry one H (the sheet changes)"], "method": "Plane-wave PAW DFT in VASP 6.6.1, with Gaussian smearing of 0.05 eV, and a correction of the energy for the cell's dipole. Structures, and every value that names no other method, are from r²SCAN+rVV10 on a shifted 2×2 k-mesh, at its own lattice constant. Structures, paths and vibrations are on quicker settings (450 eV, coarser grids and softer datasets), and the values under energies are single points at 500 eV. At each minimum and top the next lower total moment was tried too. So was the next higher, if the free guest and the empty sheet have that much, if moments were opposed, or if the gap for turning a spin was under 1.2 eV. Where a low-lying state had two or more unpaired electrons on separate atoms, one start with those opposed was tried as well. The values of HSE06+D3(BJ), rev-vdW-DF2, RPBE+D3(0) are single points at those structures, from r²SCAN+rVV10's lowest spin state and any of another total within 0.4 eV, and not their own minima or saddles. D3 is added by the library dftd3, with no three-body term. Each value under energies includes the change that r²SCAN+rVV10 gave on a shifted 4×4 k-mesh. The periodic cell is neutral, with one guest, and the sheet free-standing, with no substrate or field. Spin is collinear, with no spin–orbit coupling. Energies are static, with no zero-point or thermal terms, except where they say so.", "search": "The learned potential PET-MAD-S 1.6 proposed the structures. It relaxed the gas from 36 random places and turns within the sheet, each at a fixed height and within 3.0 Å of the defect's middle, and from ten above it. From 4 of the lowest of those in which the gas and the sheet stayed whole, it pulled the gas out to both sides, which gave 4 whole ways through. r²SCAN+rVV10 followed the lowest 2 unlike ones from end to end, by our own optimiser: each image was relaxed across the path, with a spring to its proposed place, and the saddles of any highest humps were then converged with no spring. A saddle's order was tested only in the gas's own vibrations. Minima were relaxed in r²SCAN+rVV10 with every atom free and the cell fixed. No way was tried on which the gas comes out in pieces or changes atoms with the sheet, and reactions weren't searched for, so a lower route or minimum may exist.", "lab_check": "This kind missed four of its five marks against measurements, in r²SCAN+rVV10, one of them only for want of two rates. The barriers out of bilayer silica's cage for Ar, Kr and Xe are 1% under, 11% over and 22% over those that we infer from release temperatures on Ru (Zhong et al., Adv. Funct. Mater. 29, 1806583), so their rise from Ar to Xe is 57% too steep. Ten wells on graphene are 19% deeper in all than values scaled from graphite's, and neon's twice as deep. Three wells' heights are within 4%. Of twelve measured limits on rates through perfect sheets, ten are met, and for two we have no rate. We found no measured barrier for a known vacancy, boundary or hole, so those are unchecked.", "known_errors": "The search can miss a lower path or minimum. Eight random cases were searched again, harder and from another seed: seven gave the same within 2 meV, and one a top 16% higher. In cells 1.8 times as large, three cases on graphene and h-BN had tops and wells within 7%. The other functionals are at the main one's lattice constant, so part of their spread is strain. In graphene and h-BN, RPBE gains about 0.8 eV for each Å by which the sheet's bonds lengthen in all, which can be most of a low barrier, and rev-vdW-DF2 a third of that. On the chalcogenides that turns the relaxations' noise into up to 0.01 eV, or all of helium's well. ", "definitions": "Energies count from the free, relaxed gas and the empty sheet, unless they say otherwise. The path runs from above the sheet to below it. A height is that of the gas's centre of mass over the sheet's middle plane, as that lies about the opening. A well is a minimum in which the gas is whole, and none of its atoms lies within 1.2 times their covalent radii's sum of one of the sheet's. A minimum that fails that test counts as bonded, but for a noble gas's. The energy that is simply called the well's is that of the lowest before the path's first hump, or where the faces are alike, of any deeper one after its last, whose mirror image would come first. One within the opening is any between the first and last humps, and can lie outside the sheet. The contacts are the shortest, and the tightest for the atoms' covalent radii, and needn't be whole shells. An element's widening is the mean move, away from the gas and within the sheet's plane, of its atom that is nearest to the gas and any up to 0.3 Å further. A tilt is the angle of the line from its N to its O from the upward normal.", "doubts": ["Some of these results are doubtful; see the notes after them."], "empty_sheet": {"cell": "C66H6", "lattice_constant_A": 2.456, "faces_are_alike": true, "widest_straight_channel_radius_to_the_nuclei_A": 1.81, "buckling_A": 0.01, "cell_moment_muB": 0, "about": "It was relaxed from the lowest form that an earlier search, in our DFT code, had found from starts near the plain cut. One whose atoms have hopped to other sites could be lower.", "largest_move_as_the_opening_relaxed_A": 0.12}, "free_gas": {"bonds_A": ["N–O 1.159"], "moment_muB": {"r²SCAN+rVV10": 1.0, "HSE06+D3(BJ)": 1.0, "rev-vdW-DF2": 1.0, "RPBE+D3(0)": 1.0}}, "outcome": "The search met a minimum in which the gas has bonded to the sheet, 0.22 eV over the free gas in r²SCAN+rVV10, which includes any change in the sheet's own form. The barrier to that wasn't calculated.", "energies": {"top_over_the_free_gas_eV": {"r²SCAN+rVV10": 1.25, "HSE06+D3(BJ)": 1.59, "rev-vdW-DF2": 1.21, "RPBE+D3(0)": 1.19}, "well_over_the_free_gas_eV": {"r²SCAN+rVV10": -0.182, "HSE06+D3(BJ)": -0.082, "rev-vdW-DF2": -0.185, "RPBE+D3(0)": -0.182}, "bonded_minimum_over_the_free_gas_eV": {"r²SCAN+rVV10": 0.216, "HSE06+D3(BJ)": 0.319, "rev-vdW-DF2": 0.143, "RPBE+D3(0)": 0.528}, "top_over_the_well_eV": {"r²SCAN+rVV10": 1.43, "HSE06+D3(BJ)": 1.67, "rev-vdW-DF2": 1.39, "RPBE+D3(0)": 1.37}}, "the_gas's_vibrations_per_cm": {"about": "Harmonic, with the sheet held still, and negative where imaginary. Those under about 100 are within the noise.", "free": [1979], "at_the_top": [168, 227, 256, 279, 1569], "along_the_path": -105}, "what_zero_point_energy_would_add_to_the_top_eV": 0.032, "rates": {"about": "Passages a second through one opening, from the gas at 1 bar, by harmonic transition-state theory with no tunnelling: the prefactor times exp(−top/kT). The prefactor has the ideal gas's free energy, and its vibrations and zero-point energy, free and at the top, with the sheet held still and soft or imaginary modes taken as at least 50 cm⁻¹. It counts one saddle, however many alike there are, and assumes that the opening is empty, so it's rough, by a factor of ten or more. A method whose rate would exceed that at which the gas arrives at the channel is left out.", "at_25_C": {"the_gas's_entropy_J_per_mol_K_without_its_orbital_degeneracy": 205, "log10_of_arrivals_per_s": 8.5, "log10_of_the_prefactor_per_s": 4.1, "log10_of_the_rate_per_s": {"r²SCAN+rVV10": -17.1, "HSE06+D3(BJ)": -22.8, "rev-vdW-DF2": -16.4, "RPBE+D3(0)": -16.1}, "spread_in_decades": 6.8}, "at_400_C": {"the_gas's_entropy_J_per_mol_K_without_its_orbital_degeneracy": 230, "log10_of_arrivals_per_s": 8.3, "log10_of_the_prefactor_per_s": 4.4, "log10_of_the_rate_per_s": {"r²SCAN+rVV10": -4.9, "HSE06+D3(BJ)": -7.5, "rev-vdW-DF2": -4.6, "RPBE+D3(0)": -4.5}, "spread_in_decades": 3.0}}, "well_before_the_top": {"height_A": 2.29, "from_the_axis_A": 1.34, "tilt_degrees": 89, "own_bonds_A": ["N–O 1.166"], "closest_contacts_A": ["N to C 2.75", "N to H 2.63", "O to C 3.04", "O to H 2.65"], "bader_charge_e": -0.07, "largest_move_of_a_sheet_atom_A": 0.35, "cell_moment_muB": {"r²SCAN+rVV10": 1.0, "HSE06+D3(BJ)": 1.0, "rev-vdW-DF2": 1.0, "RPBE+D3(0)": 1.0}}, "bonded_minimum": {"height_A": -0.51, "from_the_axis_A": 1.49, "tilt_degrees": 102, "own_bonds_A": ["N–O 1.407"], "closest_contacts_A": ["N to C 1.42", "N to H 1.03", "O to C 1.47"], "bader_charge_e": -1.32, "largest_move_of_a_sheet_atom_A": 1.39, "sheet_bonds_opened": ["C–H from 1.08 to 2.04 Å"], "cell_moment_muB": {"r²SCAN+rVV10": 1.0, "HSE06+D3(BJ)": 1.0, "rev-vdW-DF2": 0.98, "RPBE+D3(0)": 1.0}}, "top_of_the_path": {"height_A": -0.03, "from_the_axis_A": 0.04, "tilt_degrees": 156, "own_bonds_A": ["N–O 1.185"], "closest_contacts_A": ["N to H 2.02", "N to H 2.03", "O to H 1.99", "O to H 1.99", "N to H 2.14", "N to H 2.14"], "bader_charge_e": -0.22, "widening_A": {"H": 0.07}, "largest_move_of_a_sheet_atom_A": 1.02, "cell_moment_muB": {"HSE06+D3(BJ)": 1.0, "rev-vdW-DF2": 1.0, "RPBE+D3(0)": 1.0}, "energy_of_deforming_the_sheet_alone_eV": 0.4}, "path": {"about": "In r²SCAN+rVV10 on the quicker settings and the coarser mesh, with the smearing's entropy. Here energies count from the first image, in which the gas is already near the sheet, at about -0.08 eV from the free gas. The images include the saddles that were climbed. The others are only roughly relaxed, on springs, and can lie a few per cent over those. Of two humps that mirror each other only one was climbed.", "images_height_A": [3.37, 2.83, 2.28, 1.83, 1.77, 1.38, 0.88, 0.48, -0.03, -0.36, -0.85, -1.38, -1.94, -2.37, -2.37, -2.32, -2.45, -2.42, -2.83, -3.38], "images_eV": [0.0, -0.06, -0.05, 0.04, -0.03, 0.15, 0.63, 1.08, 1.33, 1.25, 0.85, 0.35, 0.18, -0.08, -0.07, -0.05, -0.06, -0.05, -0.09, -0.06], "images_tilt_degrees": [87, 87, 90, 92, 93, 98, 114, 132, 156, 157, 158, 154, 170, 166, 154, 146, 139, 129, 129, 132], "images_cell_moment_muB": [1.0, 1.0, 1.0, 1.0, 1.0, 1.0, 1.0, 1.0, 1.0, 1.0, 1.0, 1.0, 1.0, 1.0, 1.0, 1.0, 1.0, 1.0, 1.0, 1.0], "saddles": [{"height_A": -0.03, "eV": 1.33}], "other_paths_tops_eV": [1.98]}, "structures": {"about": "Cartesian positions in Å, from r²SCAN+rVV10, of the guest and then of 24 of the sheet's atoms about its way.", "cell": [[14.737, 0.0, 0.0], [-7.368, 12.762, 0.0], [0.0, 0.0, 14.0]], "empty": ["C -1.22 3.56 0.00", "C 0.00 2.89 0.00", "C 2.47 -2.83 0.00", "C 2.50 -1.45 0.00", "C 2.50 1.45 0.00", "C 3.69 0.72 0.00", "C 1.22 3.56 0.00", "C 2.47 2.83 0.00", "C 3.69 -0.72 0.00", "C -3.69 0.72 0.00", "C -2.47 -2.83 0.00", "C -1.22 -3.56 0.00", "C -3.69 -0.72 0.00", "C -2.50 -1.45 0.00", "C -2.50 1.45 0.00", "C -2.47 2.83 0.00", "C 0.00 -2.89 0.00", "C 1.22 -3.56 0.00", "H -1.57 -0.91 0.00", "H -1.57 0.91 0.00", "H 0.00 1.81 0.00", "H 1.57 0.91 0.00", "H 1.57 -0.91 0.00", "H 0.00 -1.81 0.00"], "well_before_the_top": ["N 1.51 0.82 2.27", "O 0.38 1.12 2.29", "C -1.22 3.55 -0.08", "C 0.00 2.89 -0.16", "C 2.47 -2.83 0.01", "C 2.50 -1.44 -0.05", "C 2.51 1.45 -0.21", "C 3.69 0.72 -0.13", "C 1.22 3.56 -0.14", "C 2.47 2.83 -0.15", "C 3.69 -0.72 -0.09", "C -3.69 0.72 0.07", "C -2.47 -2.83 0.13", "C -1.22 -3.56 0.12", "C -3.69 -0.72 0.11", "C -2.51 -1.45 0.16", "C -2.50 1.45 0.04", "C -2.47 2.83 -0.02", "C 0.00 -2.89 0.12", "C 1.22 -3.55 0.06", "H -1.57 -0.91 0.21", "H -1.57 0.91 0.07", "H -0.01 1.82 -0.24", "H 1.58 0.91 -0.35", "H 1.57 -0.90 -0.05", "H 0.00 -1.81 0.16"], "bonded_minimum": ["N -0.17 1.46 -0.40", "O -1.46 0.99 -0.68", "C -1.26 3.59 -0.03", "C -0.06 2.86 -0.19", "C 2.47 -2.81 -0.17", "C 2.51 -1.43 -0.29", "C 2.55 1.45 -0.45", "C 3.73 0.73 -0.32", "C 1.20 3.52 -0.21", "C 2.47 2.83 -0.28", "C 3.71 -0.71 -0.29", "C -3.69 0.71 0.22", "C -2.47 -2.83 0.17", "C -1.22 -3.55 0.09", "C -3.69 -0.71 0.22", "C -2.50 -1.45 0.29", "C -2.40 1.44 0.35", "C -2.48 2.91 0.18", "C -0.01 -2.88 -0.01", "C 1.21 -3.53 -0.07", "H -1.58 -0.91 0.40", "H -1.93 1.18 1.32", "H 0.19 0.93 0.40", "H 1.67 0.92 -0.74", "H 1.58 -0.88 -0.36", "H -0.02 -1.80 -0.07"], "top_of_the_path": ["N 0.00 -0.29 0.53", "O 0.00 0.19 -0.55", "C -1.23 3.57 0.48", "C 0.00 2.93 0.65", "C 2.49 -2.84 -0.40", "C 2.54 -1.44 -0.41", "C 2.54 1.44 0.34", "C 3.70 0.72 0.07", "C 1.23 3.57 0.47", "C 2.48 2.83 0.37", "C 3.70 -0.72 -0.12", "C -3.70 0.72 0.09", "C -2.49 -2.84 -0.39", "C -1.23 -3.57 -0.49", "C -3.70 -0.72 -0.11", "C -2.54 -1.44 -0.40", "C -2.54 1.44 0.35", "C -2.48 2.83 0.38", "C 0.00 -2.93 -0.69", "C 1.23 -3.57 -0.49", "H -1.67 -0.88 -0.66", "H -1.65 0.88 0.56", "H 0.00 1.89 0.92", "H 1.65 0.88 0.54", "H 1.67 -0.88 -0.68", "H 0.00 -1.91 -1.01"]}, "notes_on_the_results": {"doubts": ["At the bonded minimum the guest has pulled one of the sheet's atoms from its place.", "2 of the proposed minima didn't relax in DFT, and could be lower."]}, "run_times": ["r²SCAN+rVV10 relaxations of the perfect sheet's unit in VASP, at eight lattice constants (2 atoms): 292 s on 8 vCPUs (AMD EPYC).", "r²SCAN+rVV10 relaxation in VASP, with any trials of other spin states, 9 runs (72 to 74 atoms): 612 to 24,307 s each on 16 vCPUs (AMD EPYC).", "r²SCAN+rVV10 relaxation in VASP, with any trials of other spin states (2 atoms): 1,289 s on 8 vCPUs (Intel Xeon).", "a search for resting places and paths, by the learned potential PET-MAD-S 1.6 (74 atoms): 1,083 s on 8 vCPUs (AMD EPYC).", "r²SCAN+rVV10 relaxation of one image across its path, in VASP, 41 runs (74 atoms): 762 to 13,344 s each on 16 vCPUs (AMD EPYC, Intel Xeon).", "r²SCAN+rVV10 search for a saddle in VASP, with the guest's vibrations and any trials of other spin states there, 2 runs (74 atoms): 11,689 to 14,148 s each on 16 vCPUs (AMD EPYC, Intel Xeon).", "single points in VASP, with any trials of other spin states, by r²SCAN+rVV10, rev-vdW-DF2, RPBE+D3(0), 4 runs (72 to 74 atoms): 2,180 to 28,298 s each on 16 vCPUs (AMD EPYC, Intel Xeon).", "single points in VASP, with any trials of other spin states, by r²SCAN+rVV10, HSE06+D3(BJ), 4 runs (72 to 74 atoms): 1,112 to 8,523 s each on 32 vCPUs (AMD EPYC).", "single points in VASP, with any trials of other spin states, by r²SCAN+rVV10 (72 atoms): 463 s on 16 vCPUs (Intel Xeon).", "the guest's vibrations by finite differences, in r²SCAN+rVV10, in VASP (2 atoms): 1,518 s on 8 vCPUs (AMD EPYC).", "single points in VASP, with any trials of other spin states, by r²SCAN+rVV10, rev-vdW-DF2, RPBE+D3(0) (2 atoms): 517 s on 8 vCPUs (AMD EPYC).", "single points in VASP, with any trials of other spin states, by r²SCAN+rVV10, HSE06+D3(BJ) (2 atoms): 380 s on 8 vCPUs (AMD EPYC).", "single points in VASP, with any trials of other spin states, by r²SCAN+rVV10 (2 atoms): 184 s on 8 vCPUs (Intel Xeon)."]}